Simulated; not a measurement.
{"material": "amorphous W₅₁Y₂₀Zr₁₇Al₁₂", "nominal_atomic_percent": {"Al": 12.0, "W": 51.0, "Y": 20.0, "Zr": 17.0}, "how_its_cells_were_made": "The learned potential PET-MAD-S 1.6 cooled 6 melts of about 100 atoms (starting temperature 3000 to 3300 K) at 33 to 36 K/ps, with its pressure corrected to DFT's, to 45% of their starting temperature, and then to 300 K in a few ps. VASP, in r²SCAN at one k-point, without spin, then relaxed each glass's atoms and volume at 0 K. So fast a quench leaves more disorder than a real glass has, and the composition may really crystallise or unmix.", "cell": "Number 5 of 6. One cell's values scatter about the glass's.", "atoms_in_the_cell": {"Al": 12, "W": 51, "Y": 20, "Zr": 17}, "structure": {"method": "A learned potential's quench, relaxed in r²SCAN by VASP.", "cubic_cell_side_angstrom": 12.683, "positions_angstrom": {"Al": [[6.36, 8.07, 1.7], [4.16, 4.98, 0.01], [3.71, 7.48, 1.38], [1.23, 0.37, 1.11], [8.6, 0.78, 1.32], [7.44, 8.18, 4.29], [3.5, 3.54, 5.14], [12.31, 5.27, 4.56], [0.89, 11.98, 8.7], [7.28, 2.76, 3.31], [12.23, 11.53, 12.19], [6.81, 9.73, 12.39]], "W": [[3.34, 5.3, 7.19], [6.11, 3.98, 5.72], [9.93, 0.28, 7.02], [6.21, 0.19, 2.42], [4.46, 11.41, 5.8], [9.31, 10.27, 8.37], [7.42, 12.1, 6.61], [3.74, 2.82, 11.04], [6.66, 12.32, 12.49], [8.5, 2.57, 5.86], [12.19, 1.52, 7.96], [6.45, 10.94, 4.27], [0.05, 2.69, 0.79], [1.35, 6.2, 8.73], [12.08, 4.52, 8.26], [8.58, 1.2, 11.29], [7.6, 4.49, 7.84], [11.46, 2.75, 5.87], [3.55, 7.96, 8.76], [1.13, 8.98, 8.6], [11.5, 0.28, 5.08], [8.25, 3.63, 10.58], [8.38, 7.76, 12.38], [9.86, 8.08, 10.07], [9.89, 5.45, 9.07], [8.91, 10.16, 5.65], [2.73, 2.71, 0.94], [9.04, 3.54, 0.37], [10.87, 1.19, 0.01], [4.44, 2.33, 2.9], [1.11, 4.06, 6.37], [7.68, 6.36, 10.1], [11.87, 9.74, 10.07], [5.83, 4.44, 10.5], [3.54, 5.44, 9.94], [5.16, 10.73, 1.34], [10.04, 4.98, 6.27], [9.91, 2.81, 8.3], [9.9, 5.73, 11.83], [5.2, 12.66, 7.97], [7.95, 5.29, 4.78], [7.57, 11.91, 9.4], [3.23, 0.56, 9.48], [5.64, 6.24, 8.38], [7.1, 5.37, 0.01], [5.84, 1.21, 10.38], [7.47, 1.79, 8.25], [3.01, 10.59, 7.74], [11.96, 6.68, 10.33], [7.43, 9.0, 9.9], [10.86, 10.62, 4.21]], "Y": [[5.58, 5.22, 2.71], [1.99, 10.26, 1.37], [11.28, 8.68, 0.41], [0.74, 7.91, 2.89], [1.01, 2.11, 3.63], [9.36, 10.91, 11.76], [4.06, 9.14, 3.76], [1.88, 7.68, 11.61], [4.93, 10.7, 10.37], [10.39, 7.61, 4.36], [6.05, 9.49, 7.34], [5.13, 6.8, 5.56], [2.06, 10.76, 10.96], [2.27, 5.02, 2.76], [10.32, 3.06, 3.18], [2.34, 0.92, 6.45], [1.7, 7.47, 6.0], [11.81, 5.5, 1.37], [1.28, 10.79, 4.93], [1.23, 4.67, 11.68]], "Zr": [[4.73, 3.02, 8.13], [5.68, 1.24, 5.23], [11.22, 3.18, 10.83], [8.77, 0.2, 4.17], [8.39, 7.37, 7.19], [11.44, 7.51, 7.52], [10.83, 12.62, 9.78], [8.69, 6.17, 2.12], [6.2, 2.59, 0.39], [1.03, 1.26, 11.12], [3.96, 0.37, 0.01], [1.78, 3.17, 8.9], [11.35, 12.21, 2.19], [8.4, 10.29, 2.28], [5.26, 7.44, 11.42], [3.47, 12.46, 3.25], [11.67, 10.64, 7.07]]}}, "density": {"method": "The volume that VASP's r²SCAN gave after the learned potential's quench.", "known_error": "Against 31 measured amorphous metals it was 3% high on average, and its root-mean-square error in a change was 9%.", "g_per_cm3": 10.6}, "resistivity": {"method": "Calculated by the Kubo–Greenwood formula, in r²SCAN without spin, by our plane-wave PAW DFT code, at 500 eV on a shifted 3×3×3 mesh. The formula's delta function is broadened to a half-width of 0.1 eV at 1/e of its height. The conductivity is averaged over the axes. The structure is VASP's relaxed one, with no thermal motion, so the temperature enters only by the Fermi function. Spin–orbit coupling, localisation beyond the cell, and a real sample's impurities, voids and surfaces are left out.", "known_error": "It narrowly missed our bar on 93 measured amorphous metals with under 40% of Mn, Fe and Co. It was about 10% low on average, and the root-mean-square error of the logarithm was 26% (32% among films), against 53% for one constant. By a split made afterwards, the 71 that are based on transition metals give 21% against 28%, with 83% of clearly different pairs in the right order, where our bar is 85%. All ten that measure over 300 µΩ cm came out at 0.4 to 0.7 of that. Only one of the 93 held nitrogen, and none was a boride or phosphide of an early transition metal.", "cautions": ["Some of these results are doubtful; see the notes after them."], "at_300_k_microohm_cm": 183.0, "at_other_broadenings_microohm_cm": {"0.05 eV": 191.0, "0.2 eV": 178.0, "0.4 eV": 170.0}, "notes_on_the_results": {"cautions": ["In this cell, the program found no broadening at which the conductivity is level at 300 K.", "Among the checked alloys that were calculated at 100 to 200 µΩ cm, one constant did as well as this method (22%), so a small difference from another such alloy may not be real."]}}, "density_of_states": {"method": "Our sums over the same levels, in r²SCAN without spin, by our plane-wave PAW DFT code, each broadened by exp(−x²/s²) with s = 0.15 eV, and counting both spins.", "known_error": "It wasn't checked against measurements. A measured Sommerfeld coefficient is larger than the bare one, by the electrons' coupling to vibrations and spins.", "at_the_fermi_level_per_ev_and_atom": 0.76}, "run_times": ["r²SCAN ground state and Kubo–Greenwood sums in our DFT code (100 atoms): 308 s on 16 vCPUs (AMD EPYC)."]}